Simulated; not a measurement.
{"series": "Ions by the loss of Cl from MoClₙI, in the gas", "what_changes": "the number of Cl ligands, n", "about": "These values are gathered from the members' own records, and the series may have further members that aren't given here. A pair of members is compared in the methods that have both. The methods disagree on it if two put it in opposite orders, each by more than any stated margin, and it's otherwise too close to tell if one is within that margin. Signs are counted likewise. A percentage is null where the mean size is within the margin. Agreement between methods doesn't show that they're right.", "quantities": [{"quantity": "the threshold at 0 K of dissociative attachment, with the electron on what is lost, in eV", "methods_and_checks": ["A threshold is the least energy that an electron has to bring for the parts at rest, with no barrier or resonance calculated, and a negative one means that the step gives out energy. Single points in PySCF, in a triple-zeta basis with diffuse functions (quadruple zeta for CCSD(T)), on ωB97X-D3(BJ) structures, with a shared spin–orbit shift and, unless the value is vertical, zero-point energy. A member may never have been made. Each ion has the lowest form that any start reached. Other isomers weren't searched for, and may lie lower. Thresholds of attachment aren't checked against measurements."], "members": [{"member": "e⁻ + MoClI → MoI + Cl⁻", "ωB97M-V": 0.25, "PBE0-D3(BJ)": 0.29, "r²SCAN-D4": 0.33, "B2GP-PLYP-D3(BJ)": 0.35, "CCSD(T)": 0.3}, {"member": "e⁻ + MoCl2I → MoClI + Cl⁻", "ωB97M-V": 0.29, "PBE0-D3(BJ)": 0.39, "r²SCAN-D4": 0.44, "B2GP-PLYP-D3(BJ)": 0.47, "CCSD(T)": 0.37}, {"member": "e⁻ + MoCl3I → MoCl2I + Cl⁻", "ωB97M-V": -0.24, "PBE0-D3(BJ)": -0.04, "r²SCAN-D4": 0.13, "B2GP-PLYP-D3(BJ)": 0.07, "CCSD(T)": -0.12}, {"member": "e⁻ + MoCl4I → MoCl3I + Cl⁻", "ωB97M-V": -1.85, "PBE0-D3(BJ)": -1.6, "r²SCAN-D4": -1.45, "B2GP-PLYP-D3(BJ)": -1.4, "CCSD(T)": -1.62}], "agreement": {"margin": 0.05, "all methods": {"on_each_member's_sign": {"agree": 3, "disagree": 1}, "on_each_pair's_order": {"agree": 5, "disagree": 0, "too_close_to_tell": 1}}, "PBE0-D3(BJ) against ωB97M-V": {"on_each_member's_sign": {"agree": 3, "disagree": 0, "too_close_to_tell": 1}, "on_each_pair's_order": {"agree": 5, "disagree": 0, "too_close_to_tell": 1}, "mean_difference": 0.147, "mean_absolute_difference_as_percent_of_the_mean_size": 22.4, "mean_absolute_difference_in_changes_between_members_as_percent_of_their_mean_size": 10.6}, "r²SCAN-D4 against ωB97M-V": {"on_each_member's_sign": {"agree": 3, "disagree": 1}, "on_each_pair's_order": {"agree": 5, "disagree": 0, "too_close_to_tell": 1}, "mean_difference": 0.25, "mean_absolute_difference_as_percent_of_the_mean_size": 38.0, "mean_absolute_difference_in_changes_between_members_as_percent_of_their_mean_size": 17.1}, "B2GP-PLYP-D3(BJ) against ωB97M-V": {"on_each_member's_sign": {"agree": 3, "disagree": 1}, "on_each_pair's_order": {"agree": 5, "disagree": 0, "too_close_to_tell": 1}, "mean_difference": 0.26, "mean_absolute_difference_as_percent_of_the_mean_size": 39.5, "mean_absolute_difference_in_changes_between_members_as_percent_of_their_mean_size": 17.1}, "CCSD(T) against ωB97M-V": {"on_each_member's_sign": {"agree": 4, "disagree": 0}, "on_each_pair's_order": {"agree": 5, "disagree": 0, "too_close_to_tell": 1}, "mean_difference": 0.12, "mean_absolute_difference_as_percent_of_the_mean_size": 18.3, "mean_absolute_difference_in_changes_between_members_as_percent_of_their_mean_size": 8.4}}}, {"quantity": "the threshold at 0 K of dissociative ionisation, in eV", "methods_and_checks": ["A threshold is the least energy that an electron has to bring for the parts at rest, with no barrier or resonance calculated, and a negative one means that the step gives out energy. Single points in PySCF, in a triple-zeta basis with diffuse functions (quadruple zeta for CCSD(T)), on ωB97X-D3(BJ) structures, with a shared spin–orbit shift and, unless the value is vertical, zero-point energy. A member may never have been made. Each ion has the lowest form that any start reached. Other isomers weren't searched for, and may lie lower. The check that follows covers only the members that are marked as within it. On 16 measured thresholds of dissociative ionisation (of halomethanes, three hydrides and three carbonyls), ωB97M-V is off by a mean of 0.25 eV (2.1%), which passes the limit of 3% that was set beforehand, as do its trends."], "members": [{"member": "e⁻ + MoClI → MoI⁺ + Cl + 2 e⁻", "ωB97M-V": 11.69, "PBE0-D3(BJ)": 11.64, "r²SCAN-D4": 11.74, "B2GP-PLYP-D3(BJ)": 11.61, "CCSD(T)": 11.6}, {"member": "e⁻ + MoCl2I → MoClI⁺ + Cl + 2 e⁻", "ωB97M-V": 12.37, "PBE0-D3(BJ)": 12.26, "r²SCAN-D4": 12.24, "B2GP-PLYP-D3(BJ)": 12.21, "CCSD(T)": 12.21}, {"member": "e⁻ + MoCl3I → MoCl2I⁺ + Cl + 2 e⁻", "ωB97M-V": 12.19, "PBE0-D3(BJ)": 12.15, "r²SCAN-D4": 12.18, "B2GP-PLYP-D3(BJ)": 12.07, "CCSD(T)": 12.04}, {"member": "e⁻ + MoCl4I → MoCl3I⁺ + Cl + 2 e⁻", "ωB97M-V": 10.44, "PBE0-D3(BJ)": 10.41, "r²SCAN-D4": 10.43, "B2GP-PLYP-D3(BJ)": 10.32, "CCSD(T)": 10.35}], "agreement": {"margin": 0.05, "all methods": {"on_each_member's_sign": {"agree": 4, "disagree": 0}, "on_each_pair's_order": {"agree": 6, "disagree": 0}}, "PBE0-D3(BJ) against ωB97M-V": {"on_each_member's_sign": {"agree": 4, "disagree": 0}, "on_each_pair's_order": {"agree": 6, "disagree": 0}, "mean_difference": -0.0575, "mean_absolute_difference_as_percent_of_the_mean_size": 0.5, "mean_absolute_difference_in_changes_between_members_as_percent_of_their_mean_size": 4.0}, "r²SCAN-D4 against ωB97M-V": {"on_each_member's_sign": {"agree": 4, "disagree": 0}, "on_each_pair's_order": {"agree": 6, "disagree": 0}, "mean_difference": -0.025, "mean_absolute_difference_as_percent_of_the_mean_size": 0.4, "mean_absolute_difference_in_changes_between_members_as_percent_of_their_mean_size": 8.6}, "B2GP-PLYP-D3(BJ) against ωB97M-V": {"on_each_member's_sign": {"agree": 4, "disagree": 0}, "on_each_pair's_order": {"agree": 6, "disagree": 0}, "mean_difference": -0.12, "mean_absolute_difference_as_percent_of_the_mean_size": 1.0, "mean_absolute_difference_in_changes_between_members_as_percent_of_their_mean_size": 3.8}, "CCSD(T) against ωB97M-V": {"on_each_member's_sign": {"agree": 4, "disagree": 0}, "on_each_pair's_order": {"agree": 6, "disagree": 0}, "mean_difference": -0.122, "mean_absolute_difference_as_percent_of_the_mean_size": 1.0, "mean_absolute_difference_in_changes_between_members_as_percent_of_their_mean_size": 4.3}}}, {"quantity": "the threshold at 0 K of dissociative attachment, with the electron on what remains, in eV", "methods_and_checks": ["A threshold is the least energy that an electron has to bring for the parts at rest, with no barrier or resonance calculated, and a negative one means that the step gives out energy. Single points in PySCF, in a triple-zeta basis with diffuse functions (quadruple zeta for CCSD(T)), on ωB97X-D3(BJ) structures, with a shared spin–orbit shift and, unless the value is vertical, zero-point energy. A member may never have been made. Each ion has the lowest form that any start reached. Other isomers weren't searched for, and may lie lower. Thresholds of attachment aren't checked against measurements."], "members": [{"member": "e⁻ + MoClI → MoI⁻ + Cl", "ωB97M-V": 2.46, "PBE0-D3(BJ)": 2.41, "r²SCAN-D4": 2.45, "B2GP-PLYP-D3(BJ)": 2.53, "CCSD(T)": 2.34}, {"member": "e⁻ + MoCl2I → MoClI⁻ + Cl", "ωB97M-V": 1.23, "PBE0-D3(BJ)": 1.28, "r²SCAN-D4": 1.43, "B2GP-PLYP-D3(BJ)": 1.38, "CCSD(T)": 1.2}, {"member": "e⁻ + MoCl3I → MoCl2I⁻ + Cl", "note": "CCSD(T) is unsure, since its triples move it by 0.64 eV for this value.", "ωB97M-V": 0.61, "PBE0-D3(BJ)": 0.89, "r²SCAN-D4": 1.22, "B2GP-PLYP-D3(BJ)": 1.03, "CCSD(T)": 0.74}, {"member": "e⁻ + MoCl4I → MoCl3I⁻ + Cl", "note": "CCSD(T) is unsure, since its triples move it by 0.91 eV for this value.", "ωB97M-V": -1.29, "PBE0-D3(BJ)": -0.86, "r²SCAN-D4": -0.49, "B2GP-PLYP-D3(BJ)": -0.57, "CCSD(T)": -0.97}], "agreement": {"margin": 0.05, "all methods": {"on_each_member's_sign": {"agree": 4, "disagree": 0}, "on_each_pair's_order": {"agree": 6, "disagree": 0}}, "PBE0-D3(BJ) against ωB97M-V": {"on_each_member's_sign": {"agree": 4, "disagree": 0}, "on_each_pair's_order": {"agree": 6, "disagree": 0}, "mean_difference": 0.178, "mean_absolute_difference_as_percent_of_the_mean_size": 14.5, "mean_absolute_difference_in_changes_between_members_as_percent_of_their_mean_size": 14.1}, "r²SCAN-D4 against ωB97M-V": {"on_each_member's_sign": {"agree": 4, "disagree": 0}, "on_each_pair's_order": {"agree": 6, "disagree": 0}, "mean_difference": 0.4, "mean_absolute_difference_as_percent_of_the_mean_size": 29.0, "mean_absolute_difference_in_changes_between_members_as_percent_of_their_mean_size": 23.9}, "B2GP-PLYP-D3(BJ) against ωB97M-V": {"on_each_member's_sign": {"agree": 4, "disagree": 0}, "on_each_pair's_order": {"agree": 6, "disagree": 0}, "mean_difference": 0.34, "mean_absolute_difference_as_percent_of_the_mean_size": 24.3, "mean_absolute_difference_in_changes_between_members_as_percent_of_their_mean_size": 18.7}, "CCSD(T) against ωB97M-V": {"on_each_member's_sign": {"agree": 4, "disagree": 0}, "on_each_pair's_order": {"agree": 6, "disagree": 0}, "mean_difference": 0.075, "mean_absolute_difference_as_percent_of_the_mean_size": 10.7, "mean_absolute_difference_in_changes_between_members_as_percent_of_their_mean_size": 12.5}}}]}